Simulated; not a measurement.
{"formula": "Y3RuGe2", "space_group": "Pnma", "property": "plasma frequency and Fermi velocity", "method": {"name": "r²SCAN", "program": "The DFT code and BoltzTraP2 26.3.1", "known_error": "In our tests on 28 metals, its plasma frequencies missed the measured ones by 13% in the median and were mostly too high, most of all in the magnets Fe and FeSn, at 1.7 and 2.6 times the measured."}, "notes": ["BoltzTraP2 interpolated the bands from 189 irreducible k-points. The sums over the Fermi surface are at 300 K, without spin–orbit coupling. The plasma frequency is Drude's, unscreened. All electrons are taken to have one mean free path λ, which isn't calculated. Correlations that make electrons heavier are left out."], "values": {"plasma_frequency_eV": 1.48, "rms_fermi_velocity_1e5_m_per_s": 1.77, "resistivity_times_mean_free_path_1e-16_ohm_m2": 45.6, "lowest_plasma_frequency_eV": 0.8, "highest_plasma_frequency_eV": 2.26, "resistivity_times_mean_free_path_along_best_axis_1e-16_ohm_m2": 21.1, "resistivity_times_mean_free_path_along_worst_axis_1e-16_ohm_m2": 116}, "structure": {"cell": {"a": 11.731, "b": 4.185, "c": 11.241}, "sites": [["Y", "4c", 0.0562, 0.25, 0.1277], ["Y", "4c", 0.2252, 0.25, 0.7965], ["Y", "4c", 0.3789, 0.25, 0.0538], ["Ru", "4c", 0.1305, 0.25, 0.3673], ["Ge", "4c", 0.3097, 0.25, 0.4962], ["Ge", "4c", 0.4898, 0.25, 0.8123]], "relaxed_in": "r²SCAN", "starting_structure": "a calculated one from the Alexandria database"}, "ground_state": {"method": "r²SCAN", "program": "dft", "energy_above_hull_meV_per_atom": 46, "magnetic_order": "none"}, "notes_on_the_results": {"notes": ["The plasma frequency is 2.26 eV along b, 0.92 along a and 0.80 along c, with a root mean square of 1.48. On their own k-mesh, these sums have 0.62 states per eV and atom at the Fermi level.", "The resistivity times λ is 21.1 × 10⁻¹⁶ Ω m² along b, 103 along a and 116 along c, with a harmonic mean of 45.6."]}, "run_times": {"this_property": ["r²SCAN single point with band energies, 2 runs (24 atoms, 90 k-points): 45 s (bands at 36 k-points) and 2.1 min (bands at 78 k-points) on 4 vCPUs.", "r²SCAN single point with band energies, 3 runs (24 atoms, 90 k-points): from 43 s (bands at 189 k-points) to 63 s (bands at 320 k-points) on 16 vCPUs (AMD EPYC), summing to 2.7 min.", "BoltzTraP2, band interpolation and Boltzmann transport, 3 runs (24 atoms, 14 bands): from 3 s (36 irreducible k-points) to 5 s (189 irreducible k-points) on 4 vCPUs (Intel Xeon), summing to 11 s.", "Together these used 55 vCPU-minutes."]}}